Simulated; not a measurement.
{"material": "amorphous SiO₂/largely crystalline HfO₂ with an oxide layer of 75% Ge and 25% Ti", "family": "dipole layers between amorphous silica and largely crystalline hafnia", "design": {"dopant": "Ge", "codopant": "Ti", "share": 25}, "added_cations_1e14_per_cm2": {"Ge": 5.44, "Ti": 1.81}, "method": "Learned potentials made this structure. NEP89 quenched the two films, and PET-MAD relaxed them, and then, with every mass set to 25 u, melted the middle of the stack at 5000 K, held it at 3200 K for 4.5 ps, cooled it to 1400 K in 9 ps and then to 100 K, and relaxed it. r²SCAN in our DFT code at 500 eV (PAW, Γ point, dipole correction) then relaxed it for up to 12 steps, towards 0.12 eV/Å. Atoms tagged 0 stayed where the potentials put them, and those tagged 2 moved as one body. The undoped stacks' and crystalline oxides' values were calculated beforehand in our DFT code, with the same PAW files. A threshold shift is the vacuum step of a blank, which is the same stack with a layer of HfO₂, less this stack's.", "check_against_measurements": {"summary": "This method missed its check against measured shifts twice. At first, against the stack with no layer, only three of La, Al, Y, Mg and Sc had the right sign, where four were asked. The blank was brought in after that, and Ti, Ta, Sr and three lanthanides were tried, the last with Y standing in for them in the melt. Differences between layers were then 0.32 V off (root mean square), where 0.25 was allowed and predicting no change gives 0.44. Against the blank, ten of the 11 shifts were too negative, and two of the three measured as positive weren't reproduced. The most negative shift was about twice the largest reported for it, and for the four new elements with negative measured shifts, differences were no better than predicting none. So the check supports a large change's direction, and not its size. Most measured doses are unknown, and two values are inferred from abstracts. The other elements, and the gap, thickness and energy, are unchecked.", "properties": {"threshold shift": {"bar": "missed, with differences between layers 0.32 V off, where 0.25 was allowed and predicting no change gives 0.44, and two of three measured positive shifts not reproduced", "least_change_taken_as_resolved": "0.75 V"}}}, "limits": "There is no silicon channel, gate metal or fixed charge, and the layer was put at the interface by hand. The potentials have no explicit long-range electrostatics. PET-MAD's energies favour large dipoles more than r²SCAN's do, so it probably exaggerates differences between layers. The slab's free faces can set its gap. The melt's height is fixed by an assumed volume for each oxide, which the added thickness mostly repeats.", "zero_of_the_shifts": "The blank only adds HfO₂ to HfO₂, which should shift nothing, yet its vacuum step lies 0.26 ± 0.05 V from that of the stack with no layer, for an unknown cause. So the zero of these shifts is unsure by about that much, and those from the blank were mostly more negative than the measured ones. This layer's mean shift is negative from the blank and positive from the stack with no layer, so the calculation doesn't show which way it moves a threshold.", "cells": 124, "threshold_shift_V": {"mean": -0.03, "standard_error": 0.064}, "added_thickness_angstrom": {"mean": 2.646, "standard_error": 0.025}, "slab_gap_r2SCAN_plus_HSE06_opening_eV": {"mean": 4.497, "standard_error": 0.073}, "energy_per_cation_from_crystalline_oxide_eV": {"mean": 0.326, "standard_error": 0.031}, "single_cells_shifts_V": [-0.05, 0.75, -1.47, -0.12, -0.49, 1.5, 0.19, -0.83, -0.1, 0.16, -0.46, -0.66, -1.7, -0.78, -1.38, 0.24, -0.91, -0.18, 1.12, 0.01, -0.02, 2.06, -0.4, 0.4, 0.17, 0.26, -0.33, -0.22, -0.07, 0.56, 0.21, -0.97, 1.2, 2.27, -1.36, 0.98, 0.17, 0.7, -0.3, -0.41, -0.82, -0.78, -0.15, 0.14, 0.63, 0.28, 0.13, 0.32, -0.69, 0.26, -0.1, 0.17, -0.37, 1.25, -0.67, -0.55, 0.52, -1.2, -0.06, -0.83, 0.16, -0.12, -0.29, -0.24, 0.19, 0.57, -0.09, 0.58, -0.8, -0.67, 0.52, -1.39, -0.44, 0.42, -0.56, 0.63, -1.39, -0.06, 0.36, 0.67, -0.35, 0.02, -0.24, -0.24, -0.52, 0.52, -0.92, -0.06, 0.45, -0.1, -0.83, 0.39, 0.73, -1.16, -0.42, -0.25, -0.42, -0.35, -0.72, -0.3, 0.38, 0.1, 0.2, 0.08, 0.92, 0.96, -0.23, 0.68, 0.06, 1.26, -0.63, 0.56, -0.32, -0.17, -0.43, -0.34, -1.04, 0.14, 0.51, 1.83, -0.13, -0.19, 1.43, 0.14], "report": "Means over 124 cells, each ± its standard error. Learned potentials melted, quenched and relaxed them, and r²SCAN relaxed their middles further.\nLeft out: 3 because the gap was under 0.2 eV; 1 because an atom of the melt reached an outer face.\nThreshold shift from the blank: −0.03 ± 0.06 V. Single cells scatter by 0.72 V, with quartiles of −0.43, −0.08 and +0.38 V.\nThat is a dipole of −0.01 ± 0.02 D for each added cation, counted positive where the hafnia's side is positive.\nFrom the stack with no layer, the shift would be +0.24 ± 0.07 V. The check against measurements didn't settle which zero is better. The two zeros give opposite signs here.\nFormal ionic charges on the same atoms, with no electronic screening, would give −0.12 ± 0.30 V from the blank.\nIn 4 of the cells, HSE06 at fixed atoms moves the shift by −0.02 ± 0.02 V. That isn't included.\nNo measured shift was compared for Ge.\nMeasured with Ti alone, in other stacks: about +0.25 V for 1 nm of its oxide (Maeng et al., Applied Physics Letters 96, 082905, 2010).\nGe: effective coordination number 4.1, with Ge–O bonds of 1.77 Å. Of its oxygens, 30% also bind Si and 53% Hf. Its depths have a standard deviation of 2.1 Å.\nTi: effective coordination number 4.2, with Ti–O bonds of 1.86 Å. Of its oxygens, 27% also bind Si and 54% Hf. Its depths have a standard deviation of 1.8 Å.\nAgainst the stack with no layer, Si–O–Si bridges change by −1.8 ± 0.2 a cell, and oxygens on just one Si by +3.7 ± 0.4. Against the blank, whose HfO₂ itself opens about two bridges, they change by +0.3 ± 0.2 and −0.4 ± 0.4.\nCells with an O–O bond: 1.\nThickness added to the stack with no layer: +2.65 ± 0.02 Å. The melt was held 2.50 Å taller, by an assumed 34.5 Å³ for each added cation with its oxygen, so this thickness mostly repeats an input.\nGap of the whole slab: 4.50 ± 0.07 eV, against 5.09 in the blank. It is r²SCAN's mean of 3.17 eV, plus the 1.33 eV that HSE06 adds in 4 of the cells.\nIn r²SCAN the highest filled state lies 95% on O, with 37% in the two unmelted outer layers. In r²SCAN the lowest empty state lies 68% on Ti, 24% on O, with 2% in the two unmelted outer layers. A state's shares are as our DFT code divides it among the atoms, and another division would give other shares.\nEnergy to take in a cation from GeO₂ (space group 136, relaxed in r²SCAN in VASP) and TiO₂ (space group 136, relaxed in r²SCAN in VASP): +0.33 ± 0.03 eV. It includes what the fast quench leaves in the glass.\nr²SCAN's root mean square force on the melted atoms was 0.16 eV/Å before it relaxed them. The largest force left in a cell has a median of 0.10 eV/Å, and is at most 4.02.", "run_times": ["melt and quench of 2 cells with the learned potential PET-MAD, 64 runs (168 atoms): 2,478 to 6,967 s each on 4 vCPUs (AMD EPYC, Intel Xeon).", "r²SCAN relaxation in our DFT code, 127 runs (168 atoms): 91 to 1,007 s each on 16 vCPUs (AMD EPYC, Intel Xeon).", "HSE06 single point in our DFT code, 4 runs (168 atoms): 656 to 1,028 s each on 16 vCPUs (AMD EPYC, Intel Xeon)."]}